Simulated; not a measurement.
{"formula": "GdCoC", "space_group": "P4_2/mmc", "property": "magnetic ground state among collinear orders", "method": {"name": "r²SCAN", "program": "dft", "known_error": "On metals of V to Ni other than oxides and halides in our tests, it told rightly whether a magnet has a net moment or is an antiferromagnet in 82 of 96, made strong magnets' net moments 14% too large on average, and gave moments to 13 of 22 that have no magnetic order. Its competing phases and elements may have used one too. Put on one zero, their energies agreed within 0.13 meV per atom in nine of ten, but about one magnetic run in fifty ended in another state."}, "notes": ["The moments are spins alone, and a site's is that within a sphere whose radius is about 0.4 of its atom's shortest bond.", "r²SCAN can give a metal moments that are too large, or that the real one lacks, and can choose the wrong order."], "caution": "Some of these results are doubtful; see the notes after them.", "values": {"magnetic_order": "antiferromagnetic", "kind_of_order_is_decided_in_this_method": true, "net_moment_μB_per_formula_unit": 0.0, "site_moments_μB": {"Gd": [6.95, -6.95], "Co": [1.28, -1.28]}, "list_of_orders": [{"order": "the ground state's order (spins opposed in all of the Co–Co pairs at 3.53 Å, all of the bridged Co–Co pairs at 3.63 Å, none of the Gd–Gd pairs at 3.53 Å and half of the Co–Gd pairs at 3.12 Å)", "energy_meV_per_magnetic_atom": -44}, {"order": "spins opposed in all of the Co–Co pairs at 3.53 Å, all of the bridged Co–Co pairs at 3.63 Å, all of the Gd–Gd pairs at 3.53 Å and half of the Co–Gd pairs at 3.12 Å", "energy_meV_per_magnetic_atom": -41}, {"order": "spins opposed in half of the Co–Co pairs at 3.53 Å, all of the bridged Co–Co pairs at 3.63 Å, half of the Gd–Gd pairs at 3.53 Å and half of the Co–Gd pairs at 3.12 Å", "energy_meV_per_magnetic_atom": -34}, {"order": "Co opposed to Gd (spins opposed in none of the Co–Co pairs at 3.53 Å, none of the bridged Co–Co pairs at 3.63 Å, none of the Gd–Gd pairs at 3.53 Å and all of the Co–Gd pairs at 3.12 Å)", "energy_meV_per_magnetic_atom": -29}, {"order": "parallel spins (1.0 μB on Co)", "energy_meV_per_magnetic_atom": 0}]}, "structure": {"cell": {"a": 3.643, "c": 7.082}, "sites": [["Gd", "2e", 0, 0, 0.25], ["Co", "2b", 0.5, 0.5, 0], ["C", "2c", 0, 0.5, 0]], "relaxed_in": "r²SCAN", "starting_structure": "a calculated one from the Materials Project"}, "ground_state": {"method": "r²SCAN", "program": "dft", "energy_above_hull_meV_per_atom": 0}, "notes_on_the_results": {"notes": ["By their coarse meshes of k-points, the list's energies can be several meV off.", "Co spins are opposed in all of the Co–Co pairs at 3.54 Å and in all at 3.64 Å. Gd spins are parallel out to 3.54 Å, and opposed in all of the Gd–Gd pairs at 3.64 Å and in all at 5.08 Å.", "This is the lowest state found from 11 collinear starts. The list's distances and energies, per Gd or Co atom, are from rougher runs with fewer k-points, on the structure relaxed from parallel spins. With the two compared states relaxed and with the full k-points, this state lies 45 meV per Gd or Co atom below parallel spins. The list leaves out further states, from −29 up."]}}